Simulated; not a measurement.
{"formula": "Fe2CuAl", "space_group": "F-43m", "property": "orbital make-up of the electronic states", "method": {"name": "r²SCAN, with Löwdin's projections of the states", "program": "our DFT code", "known_error": "In our tests on 61 crystals, our DFT code and VASP agreed within 0.05 eV on a centre and 1 point on a share nine times in ten, but another choice of orbitals often changes a share by 10 to 60% of itself, and typically moves a centre by 0.1 eV, or by 0.3 for an early metal's d and 0.7 for a metal's p."}, "notes": ["Our DFT code projects the states on free atoms' orbitals, made orthogonal by Löwdin's method, and our own script averages over energy, so counts and shares are approximate.", "A shell's centre is the mean energy of the middle 80% of its filled states, over all its element's atoms, and its marks are the means around their 10% and 90% points. Its count includes its share of the bonds, so a formally empty shell has one too.", "Energies are from the Fermi level, and states are counted down to −12 eV, or −17 for Al 3p. A shell may have gaps between its marks, so its centre is a mean and needn't be a level. Weight in a distant band can pull a mark far out, and the centre too.", "Densities of states are of both spins, and are converged to about 5%, except beside narrow peaks and in dips. Those at the Fermi level are averaged over about 0.1 eV, so beside a steep edge they take in its tail.", "The rest of the states lies in shells that aren't named, such as most elements' outer s, or in no orbital, as between the atoms. Most metals' empty p shells aren't projected on, so their neighbours' counts and shares take in part of that weight.", "The remaining notes are on the crystal's structure and ground state.", "r²SCAN puts the magnetic metals Cr, Fe and Co too low in energy beside many of their compounds, so one that has been made can seem unstable, most of all where that element is among its competing phases.", "r²SCAN can give a metal moments that are too large, or that the real one lacks, and can choose the wrong order."], "values": {"filled_shells": {"Fe 3d": {"electrons_per_atom": 6.8, "centre_eV": -2.5, "lower_mark_eV": -4.7, "upper_mark_eV": -0.9}, "Cu 3d": {"electrons_per_atom": 9.7, "centre_eV": -3.85, "lower_mark_eV": -4.9, "upper_mark_eV": -2.4}, "Al 3p": {"electrons_per_atom": 2.8, "centre_eV": -3.79, "lower_mark_eV": -6.9, "upper_mark_eV": -1.0}}, "states_at_the_fermi_level_per_eV_per_atom": 0.47, "mean_states_per_eV_per_atom_in_ranges_from_the_fermi_level": {"−1.5 to 0 eV": 0.83, "−0.3 to 0 eV": 0.38, "0 to 0.3 eV": 0.48, "0 to 1.5 eV": 0.53}, "shares_at_the_fermi_level_percent": {"Fe 3d": 61, "Al 3p": 16, "Cu 3d": 9, "the rest": 14}, "states_at_the_fermi_level_per_eV_per_atom_of_its_element": {"Fe 3d": 0.56, "Cu 3d": 0.17, "Al 3p": 0.29}}, "structure": {"cell": {"a": 5.799}, "sites": [["Fe", "4a", 0, 0, 0], ["Fe", "4c", 0.25, 0.25, 0.25], ["Cu", "4b", 0.5, 0.5, 0.5], ["Al", "4d", 0.75, 0.75, 0.75]], "relaxed_in": "r²SCAN", "starting_structure": "a calculated one from the Open Quantum Materials Database"}, "ground_state": {"method": "r²SCAN", "program": "our DFT code", "energy_above_hull_meV_per_atom": 81, "magnetic_order": "ferromagnetic"}, "notes_on_the_results": {"notes": ["Within 1.5 eV of the Fermi level the density of states, per eV and atom and averaged over about 0.1 eV, is highest (2.01) at −0.95 eV. It stays above half of that from −1.28 to −0.83 eV. Within 1.5 eV of the Fermi level it is lowest (0.29) at the lower end of that range."]}, "run_times": {"this_property": ["Our DFT code, r²SCAN single point with density of states (4 atoms, 11×11×11 k-mesh, 20×20×20 k-mesh for the density of states, spin-polarised): 74 s on 4 vCPUs (Intel Xeon)."]}}